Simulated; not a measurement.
{"formula": "GeS2", "space_group": "Fdd2", "property": "point defect", "of": {"defect": "Pm on Ge's site", "site": ["Ge", "8a", 0, 0, 0]}, "method": {"name": "r²SCAN+rVV10 supercell at one k-point, searched from several starting structures in PBEsol, corrected for its size, and set against HSE06's band edges, with the 4f electrons of Pm held in the core, as many as Pm³⁺ has", "program": "VASP 6.6.1, with our DFT code for the band edges and the permittivity, and pydefect 0.10.1 for the correction", "known_error": "This sort of defect wasn't checked systematically, but donors' levels deeper than 0.1 eV were 0.4 eV from measured ones on average, and anion vacancies' 0.6 eV; any level at which the 4f shell of Pm gains or loses an electron is missing, and so is any charge that needs one; formation energies were 0.5 eV off for Schottky and Frenkel pairs, nearly all in halides, and a like calculation of neutral oxygen vacancies was 0.8 eV off."}, "notes": ["Charges from +3 to −1 were calculated, in a supercell of 54 atoms whose images lie 11.8 Å apart. There, at one mean-value k-point, away from Γ, VASP relaxed 16 defect structures with PBEsol, and then, with r²SCAN+rVV10, the best at each charge that the defect held. A relaxation stops, often at its first step in the second functional, once it is predicted to gain under 4 meV more in the first or 8 meV in the second, and that gain is counted. One that runs out of steps may have up to 50 meV left. The size correction (after Kumagai and Oba) uses a static permittivity of 5.3 to 8.5 by axis. Of two sites it is on the one that is lowest at a charge of −1, by 0.64 eV in PBEsol. Its other charges were started only there, and on another site its levels may differ.", "Only the nearest neighbours are listed, so longer bonds may be left out.", "The remaining notes are on the crystal's structure and ground state.", "The gap in r²SCAN+rVV10 is typically 20 to 30% too narrow, by our tests."], "caution": "Some of these results are doubtful; see the notes after them.", "structure": {"cell": {"a": 11.762, "b": 22.524, "c": 6.885}, "sites": [["Ge", "8a", 0, 0, 0], ["Ge", "16b", 0.1243, 0.1124, 0.2664], ["S", "16b", 0.0497, 0.4258, 0.3032], ["S", "16b", 0.0595, 0.3716, 0.8175], ["S", "16b", 0.0908, 0.2712, 0.4115]], "relaxed_in": "r²SCAN+rVV10", "starting_structure": "a calculated one from the Materials Project"}, "values": {"stable_charges": null, "transition_levels": null, "formation_energy_with_fermi_level_at_valence_band_top_eV": null, "formation_energy_with_fermi_level_in_mid_gap_eV": null}, "ground_state": {"method": "r²SCAN+rVV10", "program": "our DFT code", "energy_above_hull_meV_per_atom": 6, "magnetic_order": "none"}, "notes_on_the_results": {"notes": ["The band edges are HSE06's, by our DFT code, 3.5 eV apart. Aligned by the mean electrostatic potential, HSE06's valence-band top lies 0.46 eV below r²SCAN+rVV10's, and its conduction-band bottom 0.31 eV above r²SCAN+rVV10's, whose gap is 2.75 eV with the supercell's settings. Unless it is said below, a deep level stays put while those edges move, so its depth changes by that edge's shift.", "The defect's levels aren't settled, since at a charge of +3 and +1 the whole cell rearranged. Started from the same rearrangement, the perfect supercell gains nothing that matters in PBEsol, so the rearrangement is the defect's own, and reaches too far for this cell.", "The study goes on without counting those runs of the defect, so none of the numbers below is settled. That leaves no calculated state at a charge of +3, though one there may be stable. It may lie far lower, so any formation energy below may be far too high, and any charge beyond those that were calculated is a guess. As the Fermi level rises through the gap, the defect's charge goes from 0 to −1. (0/−1) lies 1.08 eV above the valence-band top and 2.44 eV below the conduction-band bottom: its hole traps itself on a pair of S that were 3.47 Å apart. That comes from the closed shell's own orbital, counted from the band edge, which avoids the self-interaction that spreads such a carrier. This level moves with that edge, so HSE06's shift is no part of its depth.", "At a charge of −1, it has 6 S at 2.73 to 3.01 Å, where Ge had 4 S at 2.23 Å, and 4 S atoms have moved 0.6 to 0.7 Å off their sites. At a charge of 0 the defect has the trapped hole. It is shared by two S, which close from 3.47 to 2.83 Å and hold 36% and 34% of its orbital.", "Formation energy, not settled: 1.87 eV with the Fermi level in mid-gap (2.55 eV at the valence-band top and 0.10 eV at the conduction-band bottom), under the conditions of growth that favour the defect most, with chemical potentials, counted from the elements at 0 K, of −6.21 eV for Pm and −1.18 eV for Ge, in equilibrium with solid PmS₂ from the Materials Project.", "At a charge of 0 the defect can capture an electron from the conduction-band bottom, which frees 2.44 eV. Its luminescence isn't settled, since its levels aren't, so these numbers are only for information. The atoms then move, by 5.9 amu^½ Å in mass-weighted distance, and give 0.79 eV to phonons, so the emission peaks at 1.66 eV. Of that relaxation, 0.12 eV is the correction for the cell's size, mostly for the ions' polarisation beyond it. The motion and its forces are only those within the cell. By the forces that set off that motion, the phonons' mean energy is 34 meV, and so the Huang–Rhys factor is 23. That makes the band 0.39 eV wide at half its height in the cold, and 0.51 eV at 300 K. The two states' parabolas cross 0.87 eV up, which is the classical barrier to capture without light. Any error in HSE06's gap passes into these energies.", "At a charge of +3 and +1 at least one starting structure didn't settle, or rearranged the whole cell, and is left out. The 4f electrons of Pm are held in the core, so any band edge, level or trapping that they would bring is left out.", "These further numbers aren't settled. States at a charge of +3 and +1 aren't counted, since the whole cell rearranged. If they are counted, then by r²SCAN+rVV10's own states, at +3, +2, +1, 0 and −1, without the trapped one, (+3/+1) lies 0.40 eV above the valence-band top, and (+1/−1) lies 0.96 eV above the valence-band top.", "The remaining notes are on the crystal's structure and ground state.", "The crystal's relaxation began in space group Pc with 36 atoms in the primitive cell, and ended within 0.03 Å of the higher symmetry of space group Fdd2.", "The crystal lies 6 meV per atom above another structure of this formula, a measured one (COD 1528803) in space group I-42d."]}, "run_times": {"this_property": ["Our DFT code, r²SCAN single point, 2 runs (18 atoms): 14 s (20 k-points) and 30 s (96 k-points) on 4 vCPUs (AMD EPYC).", "Our DFT code, r²SCAN single point with band energies, 2 runs (18 atoms, 20 k-points): 13 s (bands at 37 k-points) and 17 s (bands at 55 k-points) on 16 vCPUs (AMD EPYC).", "Our DFT code, r²SCAN single point with band energies (18 atoms, 20 k-points, bands at 20 k-points): 24 s on 4 vCPUs (AMD EPYC).", "Our DFT code, HSE06 single point with band energies (18 atoms, 20 k-points, bands at 6 k-points): 32 min on 16 vCPUs (AMD EPYC).", "Our DFT code, r²SCAN single point with band energies (18 atoms, 63 k-points, bands at 4 k-points): 20 s on 4 vCPUs (AMD EPYC).", "Our DFT code, r²SCAN DFPT Γ-point phonons, permittivity and Born charges with their ground state (18 atoms, 32 k-points, further k-points of its own for the field's response): 71 s on 16 vCPUs (AMD EPYC).", "pydefect, finite-size charge corrections, 28 runs: 2 to 3 s each on 4 vCPUs, summing to 57 s.", "Its runs, timed or not, include those on the perfect crystal, and any on an element, but not those behind its hull of competing phases."]}}